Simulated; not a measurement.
{"material": "Ta3B2", "structure_type": "space group P4/mbm", "space_group": "P4/mbm (127)", "method": "Plane-wave PAW DFT, on a perfect, fully ordered crystal. r²SCAN, PBEsol and RPBE each relaxed it at 0 K within its space group, and searched its primitive cell for a lower electronic or magnetic state. Each keeps its own lattice. The main method is r²SCAN, whose lattice and moments any further method takes, with no such search. Spin–orbit coupling is left out unless it's named. Each film or square line is a flawless single crystal at 295 K, with the bulk's bands, and with walls that are assumed to scatter every electron diffusely. Grain boundaries, liners, surface states and confinement are left out, so the narrowest widths only show that model's limit. It's solved in the relaxation-time approximation, in which each state takes the transport time of the nearest patch of the Fermi surface in the bulk's full Boltzmann solution for scattering by phonons. A mean is over 192 evenly spread orientations, as for long grains in series.", "lab_check": "This model passed its lab check on elemental metals' films. With diffuse faces the main method differed from 16 measured rises in resistivity of thin single-crystal films, of 6 elemental metals and nearly all from one laboratory, by 39% on average (12 too low), where our limit for passing is 50%, and gave about half of the one magnet's. It differed from 12 less certain values by a factor of 1.5 on average. An earlier study of this model missed a stricter limit on more films. Lines are unchecked. No compound has a firm check.", "conventional_cell_by_method": {"r²SCAN": {"a_A": 6.1812, "c_A": 3.287}, "PBEsol": {"a_A": 6.1544, "c_A": 3.2681}, "RPBE": {"a_A": 6.2351, "c_A": 3.3179}}, "primitive_cell_in_r²SCAN": {"vectors_A": [[6.1812, 0.0, 0.0], [0.0, 6.1812, 0.0], [0.0, 0.0, 3.287]], "fractional_sites": [["Ta", 0.0, 0.0, 0.0], ["Ta", 0.5, 0.5, 0.0], ["Ta", 0.1771, 0.6771, 0.5], ["Ta", 0.8229, 0.3229, 0.5], ["Ta", 0.3229, 0.1771, 0.5], ["Ta", 0.6771, 0.8229, 0.5], ["B", 0.3916, 0.8916, 0.0], ["B", 0.6084, 0.1084, 0.0], ["B", 0.1084, 0.3916, 0.0], ["B", 0.8916, 0.6084, 0.0]]}, "largest_difference_from_a_fuller_solution_on_the_Cartesian_axes_at_5_to_20_nm_percent": {"r²SCAN": 1.1, "PBEsol": 1.3, "RPBE": 1.1, "r²SCAN with spin–orbit coupling": 1.2}, "widths_nm": [2, 3, 4, 5, 7, 10, 15, 20, 30, 50], "mean_resistivity_uohm_cm": {"r²SCAN": {"bulk": 9.51, "film": [42.0, 32.5, 27.4, 24.2, 20.3, 17.2, 14.7, 13.4, 12.0, 11.0], "line": [86.9, 61.5, 48.8, 41.0, 32.1, 25.3, 19.9, 17.2, 14.5, 12.4]}, "PBEsol": {"bulk": 8.88, "film": [39.6, 30.6, 25.8, 22.8, 19.1, 16.2, 13.8, 12.6, 11.3, 10.3], "line": [82.4, 58.4, 46.2, 38.9, 30.4, 23.9, 18.8, 16.2, 13.7, 11.6]}, "RPBE": {"bulk": 10.3, "film": [43.3, 33.6, 28.5, 25.2, 21.3, 18.1, 15.6, 14.2, 12.9, 11.8], "line": [88.2, 62.7, 49.8, 42.0, 33.0, 26.2, 20.8, 18.0, 15.3, 13.2]}, "r²SCAN with spin–orbit coupling": {"bulk": 10.2, "film": [44.3, 34.3, 28.9, 25.6, 21.5, 18.3, 15.6, 14.2, 12.8, 11.7], "line": [90.9, 64.5, 51.1, 43.0, 33.7, 26.6, 21.0, 18.2, 15.4, 13.2]}}, "least_and_most_of_the_orientations_tried_in_r²SCAN_uohm_cm": {"film": {"5 nm": [16.3, 38.7], "10 nm": [11.9, 25.3], "20 nm": [9.28, 18.0]}, "line": {"5 nm": [27.8, 58.1], "10 nm": [17.4, 34.4], "20 nm": [11.9, 22.3]}}, "by_top_face_in_r²SCAN_uohm_cm": {"(001), with the current along [100]": {"film": {"5 nm": 38.7, "10 nm": 25.3, "20 nm": 18.0}, "line": {"5 nm": 58.1, "10 nm": 34.4, "20 nm": 22.3}}, "(001), with the current at right angles to [100]": {"film": {"5 nm": 38.7, "10 nm": 25.3, "20 nm": 18.0}, "line": {"5 nm": 58.1, "10 nm": 34.4, "20 nm": 22.3}}, "(100), with the current along [001]": {"film": {"5 nm": 16.3, "10 nm": 11.9, "20 nm": 9.31}, "line": {"5 nm": 27.8, "10 nm": 17.4, "20 nm": 11.9}}, "(100), with the current at right angles to [001]": {"film": {"5 nm": 27.8, "10 nm": 20.1, "20 nm": 15.6}, "line": {"5 nm": 58.1, "10 nm": 34.4, "20 nm": 22.3}}, "(110), with the current along [001]": {"film": {"5 nm": 16.6, "10 nm": 11.9, "20 nm": 9.28}, "line": {"5 nm": 28.0, "10 nm": 17.5, "20 nm": 12.0}}, "(110), with the current at right angles to [001]": {"film": {"5 nm": 22.8, "10 nm": 17.2, "20 nm": 14.1}, "line": {"5 nm": 50.7, "10 nm": 30.9, "20 nm": 20.7}}, "(101), with the current along [010]": {"film": {"5 nm": 34.4, "10 nm": 23.3, "20 nm": 17.1}, "line": {"5 nm": 58.1, "10 nm": 34.4, "20 nm": 22.3}}, "(101), with the current at right angles to [010]": {"film": {"5 nm": 26.5, "10 nm": 18.6, "20 nm": 14.3}, "line": {"5 nm": 44.0, "10 nm": 27.1, "20 nm": 18.4}}, "(111), with the current along [10-1]": {"film": {"5 nm": 25.8, "10 nm": 18.4, "20 nm": 14.2}, "line": {"5 nm": 44.0, "10 nm": 27.1, "20 nm": 18.4}}, "(111), with the current at right angles to [10-1]": {"film": {"5 nm": 28.0, "10 nm": 19.6, "20 nm": 15.0}, "line": {"5 nm": 48.3, "10 nm": 29.2, "20 nm": 19.5}}}, "mean_resistivity_of_a_10_nm_line": {"range_across_methods_as_percent_of_their_mean": 11.0, "over_copper's_in_the_same_functional": {"r²SCAN": 3.11, "PBEsol": 2.98, "RPBE": 3.01, "r²SCAN with spin–orbit coupling": 3.28}}, "mean_resistivity_of_a_5_nm_line": {"range_across_methods_as_percent_of_their_mean": 10.0, "over_copper's_in_the_same_functional": {"r²SCAN": 2.83, "PBEsol": 2.71, "RPBE": 2.72, "r²SCAN with spin–orbit coupling": 2.97}}, "run_times": ["r²SCAN relaxation of the crystal, with a search for lower electronic states, in the DFT code (10 atoms): 133 s on 32 vCPUs (AMD EPYC 9755).", "PBEsol relaxation of the crystal, with a search for lower electronic states, in the DFT code (10 atoms): 48 s on 32 vCPUs (AMD EPYC).", "RPBE relaxation of the crystal, with a search for lower electronic states, in the DFT code (10 atoms): 80 s on 32 vCPUs (AMD EPYC 9755).", "r²SCAN phonons and phonon-limited resistivity, in the DFT code (10 atoms): 3,308 s on 32 vCPUs (Intel Xeon).", "PBEsol phonons and phonon-limited resistivity, in the DFT code (10 atoms): 3,199 s on 32 vCPUs (Intel Xeon).", "RPBE phonons and phonon-limited resistivity, in the DFT code (10 atoms): 2,257 s on 32 vCPUs (Intel Xeon).", "r²SCAN with spin–orbit coupling phonons and phonon-limited resistivity, in the DFT code, in which at least one calculation stopped for want of memory: 17,464 s on 32 vCPUs (AMD EPYC).", "r²SCAN with spin–orbit coupling phonons and phonon-limited resistivity, in the DFT code (10 atoms): 506 s on one H100."]}